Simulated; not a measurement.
{"formula": "BiGaZrO5", "space_group": "C2/c", "property": "elastic stiffness", "method": {"name": "r²SCAN, from the stresses under small strains with the atoms relaxed, at 0 K", "program": "dft", "known_error": "In our tests of r²SCAN on semiconductors and insulators without moments, the bulk modulus was typically 6% from the measured one (167 crystals), and the shear modulus 4%, mostly too high (57)."}, "notes": ["The values leave out spin–orbit coupling.", "The remaining notes are on the crystal's structure and ground state.", "With spin–orbit coupling a gap in r²SCAN is usually too narrow, so it needn't be nearer the real one than the gap without."], "caution": "Some of these results are doubtful; see the notes after them.", "values": {"bulk_modulus_GPa": null, "shear_modulus_GPa": null, "young_modulus_GPa": null, "poisson_ratio": null, "elastically_stable": null, "elastic_constants_GPa": null, "density_g_per_cm3": 6.82}, "structure": {"cell": {"a": 6.82, "b": 9.336, "c": 7.478, "beta": 112.98}, "sites": [["Bi", "4e", 0, 0.3283, 0.25], ["Ga", "4e", 0, 0.6777, 0.25], ["Zr", "4a", 0, 0, 0], ["O", "4e", 0, 0.0904, 0.25], ["O", "8f", 0.1177, 0.2073, 0.6164], ["O", "8f", 0.1832, 0.4445, 0.9289]], "relaxed_in": "r²SCAN", "starting_structure": "a calculated one from the Alexandria database"}, "ground_state": {"method": "r²SCAN", "program": "dft", "energy_above_hull_meV_per_atom": 95, "magnetic_order": "none"}, "notes_on_the_results": {"notes": ["A strain of about 1% moves atoms by up to 0.50 Å, and that cell ends about 21 meV per atom below the relaxed crystal. So the crystal is unstable, or only a small barrier keeps it from a lower structure, and there are no reliable elastic constants. Atoms of the site Bi move furthest, one of them roughly along [10−1], under the strain ε₅ = +1.5%, ε₆ = −1.5% (x along a and y in the plane of a and b).", "A linear fit to the stresses all the same gives, in GPa, C₁₁ = 183, C₁₂ = 78.2, C₁₃ = 69.3, C₂₂ = 245, C₂₃ = 83.5, C₃₃ = 179, C₄₄ = −186, C₅₅ = 60.6, C₆₆ = −189, C₁₅ = 37.7, C₂₅ = 5.8, C₃₅ = −6.5, C₄₆ = 35.5 (atoms relaxed under strains of about 1%, x along a and y in the plane of a and b). By those the crystal would be mechanically unstable, but such a fit can't show that it is. These numbers may be far off, and don't count as results.", "That fit includes the lower structure's stress, so its numbers aren't this crystal's.", "The remaining notes are on the crystal's structure and ground state.", "Without spin–orbit coupling, a wide gap in r²SCAN of an oxide of Bi is typically within about 10% of the measured edge of absorption."]}, "run_times": {"this_property": ["r²SCAN relaxation in a fixed cell for the elastic constants, 8 runs (16 atoms, 100 k-points): from 14 s (6 steps) to 42 s (9 steps) on 16 vCPUs (AMD EPYC), summing to 3.5 min."]}}